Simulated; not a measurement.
{"formula": "SrRuGa6", "space_group": "P4/mmm", "property": "relaxed structure and formation energy", "method": {"name": "r²SCAN", "program": "dft", "known_error": "On alloys and other crystals with few anions or none in our tests, it missed measured formation enthalpies by 0.05 eV per atom and volumes by 1.5% on average. Its competing phases and elements may have used any of our builds. Put on one zero, their energies agreed within 0.13 meV per atom in nine of ten, but about one magnetic run in fifty ended in another state."}, "notes": ["A learned potential took the relaxation's first steps, and DFT finished it. No distortion of lower symmetry was looked for, except any that an order of spins or orbitals brings, so the crystal may be unstable against one.", "The hull is built from a list of measured and predicted phases of these elements, in the same method. Most of those were relaxed by a learned potential and then loosely by DFT, which in a few left the potential's cell as it was.", "In our tests the cohesive energies of 22 transition metals missed by 0.4 eV per atom on average, and a compound carries its elements' errors in proportion.", "The states at the Fermi level are averaged over about 0.1 eV.", "A label such as Ga1 counts that element's sites, in the structure's order.", "The formation energy is relative to fcc Sr (ferromagnetic in r²SCAN, unlike the real metal; the moments lower that metal by about 8 meV per Sr atom), hcp Ru and α-Ga.", "Our list of phases has no other structure of this formula, so none was compared."], "structure": {"cell": {"a": 4.302, "c": 8.313}, "sites": [["Sr", "1a", 0, 0, 0], ["Ru", "1b", 0, 0, 0.5], ["Ga", "2h", 0.5, 0.5, 0.1483], ["Ga", "4i", 0, 0.5, 0.3366]], "relaxed_in": "r²SCAN", "before_relaxation": {"source": "a calculated one from the Alexandria database", "space_group": "P4/mmm", "cell": {"a": 4.322, "c": 8.499}, "sites": [["Sr", "1a", 0, 0, 0], ["Ru", "1b", 0, 0, 0.5], ["Ga", "2h", 0.5, 0.5, 0.147], ["Ga", "4i", 0, 0.5, 0.3372]]}}, "values": {"formation_energy_eV_per_atom": -0.348, "energy_above_hull_meV_per_atom": 116, "cohesive_energy_eV_per_atom": 3.49, "band_gap_eV": 0.0, "states_at_fermi_level_per_eV_per_atom": 0.4, "unenhanced_sommerfeld_coefficient_mJ_per_K2_per_mol_of_atoms": 0.94, "density_g_per_cm3": 6.55, "volume_Å3_per_atom": 19.23, "magnetic_order": "none", "dimensions_of_bonding": 3, "is_polar": false, "nearest_neighbours_Å": {"Ga–Ga": 2.47, "Ru–Ga": 2.54, "Sr–Ga": 3.28}, "neighbours": {"Sr": "16 Ga (8 at 3.28 and 8 at 3.53 Å)", "Ru": "8 Ga at 2.54 Å [cube]", "Ga1": "5 Ga (1 at 2.47 and 4 at 2.66 Å) and 4 Sr at 3.28 Å", "Ga2": "2 Ru at 2.54 Å, 7 Ga (2 at 2.66, 1 at 2.72 and 4 at 3.04 Å) and 2 Sr at 3.53 Å"}, "lowest_mixture_of_other_formulas": [{"formula": "SrGa4", "space_group": "I4/mmm", "share_of_atoms": 0.625, "formation_energy_eV_per_atom": -0.479, "structure_is_from": "the Materials Project"}, {"formula": "RuGa2", "space_group": "Fddd", "share_of_atoms": 0.375, "formation_energy_eV_per_atom": -0.439, "structure_is_from": "the Materials Project"}], "energy_above_that_mixture_meV_per_atom": 116}, "notes_on_the_results": {"notes": ["No lower state came from starting with parallel or opposed spins."]}, "run_times": {"relaxation_and_ground_state": ["The learned potential PET-MAD, first guess at the structure, which DFT may not use (8 atoms): 15 s on 4 vCPUs (AMD EPYC).", "r²SCAN single point, 9 runs: from 5 s (8 atoms, 192 k-points, light settings) to 25 s (16 atoms, 128 k-points, spin-polarised, light settings) on 4 vCPUs, summing to 2.0 min.", "r²SCAN single point (16 atoms, 128 k-points, spin-polarised, light settings): 8 s on 16 vCPUs (AMD EPYC).", "r²SCAN relaxation (8 atoms, 294 k-points, 5 steps): 10 s on 4 vCPUs (AMD EPYC).", "r²SCAN relaxation (8 atoms, 576 k-points, 5 steps): 8 s on 16 vCPUs (AMD EPYC).", "r²SCAN single point with band energies (8 atoms, 294 k-points, bands at 148 k-points): 16 s on 4 vCPUs (Intel Xeon).", "Together these used 15 vCPU-minutes."]}}